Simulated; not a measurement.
{"material": "amorphous Hf₆₃Al₁₉Si₁₈ oxide", "family": "amorphous high-κ oxides", "design": {"base": "Hf", "second": "Si", "second_percent": 18, "third": "Al", "third_percent": 19, "fourth": null, "fourth_percent": 0, "nitrogen": 0}, "nominal_atomic_percent": {"Al": 6.54, "Hf": 21.69, "O": 65.58, "Si": 6.2}, "method": "One cell of this glass, which learned potentials quenched from the melt and DFT then relaxed. One cell's values scatter about the glass's. Springs kept the hot anions from pairing. So fast a quench leaves more disorder than a real glass has, and the composition may really crystallise or unmix. VASP then calculated the cells in r²SCAN+rVV10 at one k-point, without spin. A cell counts as relaxed if no force is over 0.15 eV/Å. A learned potential proposes how the ions follow a strain or a field, and directions in which it slides are pinned. That can leave one cell's modulus a fifth too high. The moduli are Voigt's averages, an upper bound. Neighbours are counted within 1.32 times the cation's usual distance to its three nearest anions, and their means are over the cations. The mean bond length averages each kind of bond's median. The formation energy is from the elements' crystals and molecules, whose runs had their own cutoff and k-meshes, with no correction. The electrons' responses are plain r²SCAN's. The spectrum is of independent electrons on a finer mesh, with the empty bands raised by HSE06's shift. Tauc's line is fitted where α is 30,000 to 200,000 per cm, and no gap is given where it ends well below the cells' lowest transitions. The index is at 633 nm, from ε∞ in a finite field, with that spectrum's dispersion.", "check_against_measurements": {"summary": "Against measurements on dense films and bulk glasses of oxides and oxynitrides, this method's mean error, and its root-mean-square error in a change, were: density 1% low and 5% (45 cases); Young's modulus 18% low and 21% (29 cases); index 1% high and 3% (34 cases); dielectric constant κ 3% low and 37% (76 cases); Tauc gap 13% low and 23% (31 cases, and 1 with no value). Over amorphous materials of all sorts, they were 1% high and 2% for 50 bond lengths, and 1% high and 13% for 53 coordination numbers. No formation energy or thermal conductivity was compared.", "properties": {"density": {"bar": "met", "least_change_taken_as_resolved": "12%"}, "Young's modulus": {"bar": "missed, with an error in a change of 21% (23% among films), against a bar of 11% and 64% for predicting no change", "least_change_taken_as_resolved": "26%"}, "refractive index": {"bar": "missed, with an error in a change of 4.1% among films, against a bar of 3.5% and 19% for predicting no change", "least_change_taken_as_resolved": "7%"}, "dielectric constant κ": {"bar": "missed, with an error in a change of 37% (45% among films), against a bar of 15% and 90% for predicting no change", "least_change_taken_as_resolved": "57%"}, "Tauc gap": {"bar": "missed, with an error in a change of 23%, against a bar of 9% and 39% for predicting no change", "least_change_taken_as_resolved": "26%"}, "mean bond length": {"bar": "missed, with an error in a change of 2.7% among films, against a bar of 2% and 22% for predicting no change", "least_change_taken_as_resolved": "4%"}, "mean coordination number": {"bar": "missed, with an error in a change of 13% (15% among films), against a bar of 10% and 69% for predicting no change", "least_change_taken_as_resolved": "17%"}}}, "atoms_in_the_cell": {"Al": 6, "Hf": 22, "O": 65, "Si": 6}, "density_g_per_cm3": 7.592, "youngs_modulus_gpa": 153.461, "mean_coordination": 5.882, "mean_bond_length_angstrom": 2.022, "formation_energy_ev_per_atom": -3.498, "bulk_modulus_gpa": 121.325, "shear_modulus_gpa": 59.519, "failures": [], "structure_from_the_learned_potential": {"cubic_cell_side_angstrom": 10.544, "positions_angstrom": {"Al": [[8.515, 8.787, 6.049], [8.456, 0.14, 8.792], [6.434, 3.321, 3.362], [6.999, 8.063, 8.232], [0.87, 9.198, 10.121], [4.137, 8.347, 3.06]], "Hf": [[6.737, 4.842, 8.897], [6.413, 6.134, 1.627], [9.096, 6.495, 10.49], [6.047, 9.283, 0.589], [7.607, 2.724, 0.822], [10.519, 1.549, 0.007], [9.034, 9.61, 1.555], [9.522, 2.286, 3.243], [0.641, 0.478, 7.335], [4.89, 7.927, 5.97], [1.363, 7.733, 7.344], [5.323, 1.747, 8.679], [2.393, 3.231, 8.08], [9.029, 5.975, 3.905], [6.064, 0.387, 3.605], [7.697, 1.432, 6.134], [3.659, 0.931, 5.893], [0.725, 9.102, 4.438], [0.642, 3.545, 5.371], [4.176, 4.125, 0.654], [0.873, 4.879, 1.821], [3.833, 9.5, 8.683]], "O": [[9.282, 0.99, 7.327], [8.824, 1.195, 1.665], [9.497, 5.082, 5.769], [0.33, 5.369, 10.33], [1.138, 1.92, 8.965], [5.313, 5.533, 10.353], [5.613, 1.166, 5.538], [10.318, 6.557, 7.83], [7.467, 1.872, 4.093], [5.826, 3.977, 4.88], [3.395, 7.629, 7.344], [1.779, 2.073, 6.396], [4.127, 3.077, 6.841], [6.803, 7.767, 6.463], [0.397, 10.38, 0.95], [9.551, 2.324, 5.274], [10.272, 10.345, 9.177], [3.708, 1.616, 3.913], [2.627, 5.489, 0.573], [5.511, 5.383, 7.241], [0.486, 4.004, 7.372], [1.118, 2.116, 3.753], [5.483, 4.384, 2.198], [7.116, 9.742, 2.378], [5.049, 7.615, 1.725], [2.67, 9.515, 0.11], [4.531, 10.04, 1.963], [1.742, 6.264, 3.008], [9.716, 6.11, 1.974], [3.519, 0.953, 8.007], [3.638, 2.981, 9.663], [7.624, 6.678, 9.04], [7.783, 4.863, 0.352], [7.165, 6.16, 3.47], [2.294, 4.788, 5.192], [2.389, 5.215, 8.5], [10.002, 10.068, 3.344], [1.518, 7.306, 5.325], [2.715, 3.602, 2.217], [8.652, 4.522, 8.314], [7.641, 7.653, 0.966], [1.994, 10.254, 5.512], [5.558, 8.411, 9.217], [7.784, 10.029, 10.397], [10.438, 4.305, 3.602], [6.093, 1.93, 2.097], [1.638, 7.498, 9.488], [9.335, 7.781, 4.688], [4.564, 9.716, 6.795], [2.431, 9.1, 2.832], [7.744, 10.176, 5.28], [5.031, 0.19, 9.964], [5.025, 9.185, 4.34], [6.88, 0.726, 8.028], [10.059, 8.219, 0.291], [1.772, 9.525, 8.25], [6.115, 3.075, 10.02], [10.471, 9.188, 6.392], [8.098, 3.673, 2.631], [6.575, 3.141, 7.342], [0.042, 3.039, 1.36], [8.707, 1.936, 9.82], [3.877, 6.951, 4.331], [2.475, 1.139, 1.658], [8.338, 9.085, 7.865]], "Si": [[9.795, 5.088, 7.378], [2.401, 6.202, 4.454], [1.79, 5.927, 9.789], [2.914, 10.138, 1.593], [2.526, 2.15, 2.94], [5.467, 3.974, 6.418]]}}, "structure_relaxed_by_dft": {"cubic_cell_side_angstrom": 10.503, "positions_angstrom": {"Al": [[8.492, 8.754, 6.028], [8.415, 0.166, 8.767], [6.46, 3.305, 3.351], [6.969, 8.065, 8.196], [0.856, 9.132, 10.081], [4.098, 8.321, 3.051]], "Hf": [[6.674, 4.849, 8.861], [6.403, 6.13, 1.618], [9.079, 6.435, 10.386], [6.0, 9.251, 0.594], [7.587, 2.731, 0.818], [10.476, 1.511, 0.006], [8.957, 9.55, 1.549], [9.539, 2.13, 3.227], [0.631, 0.492, 7.312], [4.877, 7.865, 5.95], [1.346, 7.71, 7.308], [5.284, 1.758, 8.645], [2.377, 3.226, 8.037], [9.028, 5.926, 3.853], [5.991, 0.402, 3.597], [7.661, 1.423, 6.112], [3.642, 0.889, 5.879], [0.675, 9.106, 4.397], [0.63, 3.529, 5.348], [4.206, 4.069, 0.665], [0.884, 4.831, 1.8], [3.804, 9.463, 8.655]], "O": [[9.241, 1.011, 7.317], [8.779, 1.162, 1.597], [9.45, 5.089, 5.76], [0.363, 5.317, 10.271], [1.139, 1.908, 8.931], [5.288, 5.527, 10.319], [5.593, 1.169, 5.549], [10.25, 6.551, 7.85], [7.431, 1.835, 4.064], [5.82, 3.953, 4.852], [3.373, 7.6, 7.308], [1.781, 2.063, 6.37], [4.117, 3.059, 6.82], [6.807, 7.747, 6.421], [0.405, 10.295, 0.978], [9.515, 2.299, 5.257], [10.229, 10.303, 9.154], [3.742, 1.533, 3.872], [2.651, 5.437, 0.57], [5.464, 5.414, 7.174], [0.48, 3.995, 7.352], [1.165, 2.105, 3.767], [5.52, 4.362, 2.19], [7.061, 9.707, 2.379], [5.019, 7.587, 1.729], [2.652, 9.462, 0.095], [4.47, 9.986, 1.961], [1.718, 6.239, 2.985], [9.682, 6.056, 1.926], [3.494, 0.942, 7.978], [3.616, 2.976, 9.615], [7.567, 6.671, 8.992], [7.747, 4.856, 0.35], [7.16, 6.132, 3.463], [2.288, 4.774, 5.193], [2.406, 5.217, 8.433], [9.951, 10.252, 3.38], [1.488, 7.291, 5.294], [2.76, 3.587, 2.235], [8.625, 4.532, 8.356], [7.623, 7.631, 0.955], [1.956, 10.203, 5.51], [5.529, 8.382, 9.183], [7.755, 9.987, 10.368], [10.424, 4.275, 3.583], [6.055, 1.923, 2.069], [1.646, 7.47, 9.456], [9.336, 7.799, 4.562], [4.554, 9.664, 6.775], [2.369, 9.065, 2.827], [7.716, 10.135, 5.271], [5.001, 0.201, 9.932], [4.967, 9.165, 4.339], [6.841, 0.733, 8.007], [10.004, 8.169, 0.277], [1.751, 9.49, 8.211], [6.063, 3.078, 10.002], [10.401, 9.144, 6.36], [8.125, 3.617, 2.631], [6.543, 3.176, 7.341], [0.081, 2.975, 1.379], [8.667, 1.942, 9.762], [3.854, 6.926, 4.311], [2.456, 1.149, 1.625], [8.312, 9.073, 7.844]], "Si": [[9.747, 5.074, 7.374], [2.374, 6.184, 4.436], [1.827, 5.897, 9.748], [2.851, 10.092, 1.579], [2.557, 2.129, 2.932], [5.434, 3.98, 6.383]]}}, "run_times": ["melt and quench on the learned potential PET-MAD-S 1.6 (with VASP's single points, to correct its pressure), 6 runs (96 to 101 atoms): 3,646 to 8,245 s each on 4 vCPUs (AMD EPYC, Intel Xeon).", "r²SCAN+rVV10 relaxation in VASP, 6 runs (96 to 101 atoms): 320 to 785 s each on 16 vCPUs (AMD EPYC, Intel Xeon).", "r²SCAN response to a field in VASP, 4 runs (96 to 101 atoms): 764 to 2,063 s each on 16 vCPUs (AMD EPYC, Intel Xeon).", "r²SCAN+rVV10 force constants in VASP, 4 runs (96 to 101 atoms): 528 to 811 s each on 16 vCPUs (AMD EPYC).", "r²SCAN+rVV10 elastic constants in VASP, 6 runs (96 to 101 atoms): 749 to 1,691 s each on 16 vCPUs (AMD EPYC, Intel Xeon).", "HSE06 levels in VASP, 4 runs (96 to 101 atoms): 178 to 208 s each on 16 vCPUs (AMD EPYC, Intel Xeon).", "r²SCAN optical spectrum in VASP, 4 runs (96 to 101 atoms): 526 to 839 s each on 16 vCPUs (AMD EPYC, Intel Xeon)."]}